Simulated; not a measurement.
{"formula": "Fe0.75Cr0.25", "space_group": "Im-3m", "property": "random alloy", "of": {"alloy": "Fe1-xCrx", "x": 0.25}, "method": {"name": "r²SCAN on a special quasirandom cell of 60 atoms, at 0 K and without the entropy of mixing", "program": "The DFT code, and icet 4.0 for the arrangement", "known_error": "In our tests on eight alloys of two metals, the mixing energy missed the measured or fitted one by 17 meV per atom on average, and by 48 in Cu–Au; but only one of those (Fe–V) had Cr, Fe or Co, and in other tests the formation energies of several compounds of these metals were 100 to 200 meV per atom off."}, "notes": ["In our tests on small cells of metals, the k-points left errors of up to 4 meV per atom in the mixing energy. That couldn't be checked here, and the error may be larger.", "In our tests on metals, r²SCAN made strong magnets' moments 14% too large on average, and gave moments to many that have no magnetic order, which can also shift a mixing energy.", "The distances are means over each shared site's 8 nearest atoms.", "The formation energy is relative to antiferromagnetic bcc Cr and ferromagnetic bcc Fe.", "r²SCAN puts the magnetic metals Cr, Fe and Co too low in energy beside many of their compounds, so one that has been made can seem unstable, most of all where that element is among its competing phases. In our tests, the formation energies of CoSb, Co₂P, Zr₂Co, HfCo₂, FeGe, FeSi and Cr₃Si lay about 0.1 to 0.2 eV per atom above measured ones, but those of Pt's alloys with Cr or Fe (CrPt₃, FePt, FePt₃ and Fe₃Pt) lay about as far below."], "caution": "Some of these results are doubtful; see the notes after them.", "structure": {"cell": {"a": 2.877}, "sites": [[{"Fe": 0.75, "Cr": 0.25}, "2a", 0, 0, 0]], "relaxed_in": "r²SCAN", "starting_structure": "one between the relaxed Fe and Cr, both begun in the structure of Fe, which is a measured one from the Crystallography Open Database"}, "values": {"mixing_energy_meV_per_atom": 110.6, "interaction_parameter_eV_per_shared_site": 0.59, "formation_energy_eV_per_atom": 0.111, "net_spin_moment_μB_per_atom": 1.62, "mean_sizes_of_spin_moments_in_atomic_spheres_μB": {"Cr": 2.15, "Fe": 2.7}, "density_g_per_cm3": 7.65, "volume_Å3_per_atom": 11.91, "volume_above_vegards_law_percent": -1.3, "mean_nearest_neighbour_distances_Å": {"Fe–Fe": 2.48, "Fe–Cr": 2.51, "Cr–Cr": 2.47}}, "ground_state": {"method": "r²SCAN", "program": "dft", "energy_above_hull_meV_per_atom": 111}, "notes_on_the_results": {"notes": ["One of its two starts of the spins gave no result, and may have been far lower, so its energies are only upper limits.", "The cell's spins were started in the ferromagnetic order that was found for Fe. Another cell, which was started in Cr's order, gave no result. No other start was tried, so a lower state may exist, and a real alloy's spins may be disordered. The mixing energy is taken from each end member's own lowest state, which for Cr is antiferromagnetic.", "Of its spins, 11 of the 15 on Cr ended against the net moment, and 11 of the 15 on Cr had turned over.", "The structure is the supercell's average, in Fe's symmetry, and the atoms lie up to 0.10 Å from its sites. A learned potential took the relaxation's first steps, and DFT finished it.", "Another structure of this formula, one from Alexandria in space group Cmmm, lies 10 meV per atom above the crystal."]}, "run_times": {"this_property": ["r²SCAN single point, 30 runs: from 1 s (1 atom, 10×10×10 k-mesh, spin-polarised) to 72 s (1 atom, 10,080 k-points, spin-polarised) on 4 vCPUs, summing to 4.0 min.", "r²SCAN single point (60 atoms, 168 k-points, spin-polarised): 2.0 h on 32 vCPUs (AMD EPYC).", "r²SCAN relaxation, 9 runs: from 2 s (1 atom, 15×15×15 k-mesh, 2 steps) to 24 s (1 atom, 16,384 k-points, spin-polarised, 4 steps) on 4 vCPUs, summing to 81 s.", "r²SCAN relaxation, 6 runs (spin-polarised): from 34 s (2 atoms, 3,872 k-points, 14 steps) to 4.9 h (60 atoms, 60 k-points, 6 steps) on 16 vCPUs, summing to 5.0 h.", "r²SCAN single point with band energies, 4 runs (spin-polarised): from 4 s (2 atoms, 8,788 k-points, bands at 6 k-points) to 9 s (1 atom, 16,384 k-points, bands at 514 k-points) on 4 vCPUs, summing to 27 s.", "The learned potential PET-OMat, first guess at the structure, which DFT may not use (1 atom): 11 s on 4 vCPUs (Intel Xeon).", "The learned potential PET-OMat, relaxations of the shaken end members, with the choice of their supercell, 2 runs (60 atoms): 15 to 21 s each on 4 vCPUs (Intel Xeon).", "icet and the learned potential PET-OMat, search for a special quasirandom structure, and its relaxation to start DFT from, 2 runs (60 atoms): 17 s each on 4 vCPUs (Intel Xeon).", "r²SCAN relaxation, with its SCF unconverged, 2 runs (60 atoms, 60 k-points, spin-polarised): 1.7 to 3.2 h each on 16 vCPUs (AMD EPYC).", "r²SCAN relaxation, out of memory (60 atoms, 60 k-points, spin-polarised): 6 s on 32 vCPUs (AMD EPYC).", "Together these used 220 vCPU-hours.", "Its runs, timed or not, include those on its pure end members."]}}